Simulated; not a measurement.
{"formula": "Ni6Zn2N", "space_group": "P4/mmm", "property": "magnetic ground state among collinear orders", "method": {"name": "r²SCAN", "program": "dft", "known_error": "On metals of V to Ni other than oxides and halides in our tests, it told rightly whether a magnet has a net moment or is an antiferromagnet in 82 of 96, made strong magnets' net moments 14% too large on average, and gave moments to 13 of 22 that have no magnetic order. Its competing phases and elements may have used any of our builds. Put on one zero, their energies agreed within 0.13 meV per atom in nine of ten, but about one magnetic run in fifty ended in another state."}, "notes": ["The moments are spins alone, and a site's is that within a sphere whose radius is about 0.4 of its atom's shortest bond.", "A label such as Ni1 counts that element's sites, in the structure's order.", "The polarisation is averaged over about 0.1 eV.", "Moments that are too large can reverse the polarisation's sign, as they do in iron.", "In our tests r²SCAN made most magnetic metals' net moments too large, a few by over half. A weak moment can be several times too large, and even a large one may not be real."], "caution": "Some of these results are doubtful; see the notes after them.", "structure": {"cell": {"a": 3.682, "c": 7.064}, "sites": [["Ni", "2e", 0, 0.5, 0.5], ["Ni", "2f", 0, 0.5, 0], ["Ni", "2g", 0, 0, 0.2635], ["Zn", "2h", 0.5, 0.5, 0.2631], ["N", "1a", 0, 0, 0]], "relaxed_in": "r²SCAN", "starting_structure": "a calculated one, made by putting other elements into a structure from the Materials Project or the Crystallography Open Database and relaxing it with the learned potential PET-OMat"}, "values": {"magnetic_order": "ferromagnetic", "kind_of_order_is_decided_in_this_method": false, "net_moment_μB_per_formula_unit": 1.29, "magnetisation_T": 0.16, "site_moments_μB": {"Ni1": 0.41, "Ni2": 0.05, "Ni3": 0.24, "N": 0.07}, "spin_polarisation_at_fermi_level_percent": 6, "list_of_orders": [{"order": "parallel spins", "energy_meV_per_magnetic_atom": 0}, {"order": "spins opposed in none of the Ni1–Ni1 pairs at 3.68 Å and all of the Ni3–Ni3 pairs at 3.72 Å", "energy_meV_per_magnetic_atom": 3.3}, {"order": "spins opposed in half of the Ni1–Ni1 pairs at 3.68 Å (0.3 μB on only 1/4 of the Ni)", "energy_meV_per_magnetic_atom": 7.7}]}, "ground_state": {"method": "r²SCAN", "program": "dft", "energy_above_hull_meV_per_atom": 39}, "notes_on_the_results": {"notes": ["By their coarse meshes of k-points, the list's energies can be several meV off.", "The crystal lies 39 meV per atom above another structure of this formula, one from Alexandria in space group Fm-3m.", "The magnetic order is undecided, since the lowest states are too close to rank with confidence. One of them has opposed spins and no net moment, and the values are for another. The pairs that N bridges at over 140° are Ni–N–Ni at 3.72 Å (180°). DFT often gives a metal weak moments that the real one lacks, so this one's may not be real.", "This is the lowest state found from 15 collinear starts. The list's distances and energies, per magnetic atom, are from rougher runs with fewer k-points, on the structure relaxed from parallel spins. With the full k-points, and relaxed only where that promised a gain, the best other state lies 3.1 meV per magnetic atom higher. The list leaves out the state without moments, which lies at +8.4. The atoms that count as magnetic here are 2/3 of the Ni."]}}